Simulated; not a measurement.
{"material": "amorphous Ge₂₂Sb₂₀Te₃₃Se₂₅", "nominal_atomic_percent": {"Ge": 22.0, "Sb": 20.0, "Se": 25.0, "Te": 33.0}, "how_its_cells_were_made": "A learned potential (a NEP) cooled 6 melts of about 100 atoms (starting temperature 1200 K) at 0.7 K/ps, under 0.3 GPa, and another, PET-MAD, annealed them. VASP, in r²SCAN+rVV10 without spin, then relaxed each glass's atoms and volume at 0 K. The melts were cooled under a load, which was chosen to bring six trial glasses near their measured densities. So fast a quench leaves more disorder than a real glass has, and the composition may really crystallise or unmix.", "cell": "Number 2 of 6. One cell's values scatter about the glass's.", "atoms_in_the_cell": {"Ge": 22, "Sb": 20, "Se": 25, "Te": 33}, "structure": {"method": "A learned potential's quench, last relaxed in r²SCAN+rVV10 by our DFT code.", "cubic_cell_side_angstrom": 14.843, "positions_angstrom": {"Ge": [[13.5, 3.2, 9.8], [12.2, 5.91, 7.93], [4.71, 13.91, 0.78], [8.56, 2.61, 3.11], [6.26, 9.94, 10.14], [2.76, 14.07, 12.35], [4.43, 6.26, 3.75], [13.76, 0.68, 3.39], [1.97, 12.21, 13.89], [12.23, 4.96, 3.11], [5.97, 4.54, 12.29], [9.92, 0.61, 0.61], [9.35, 9.25, 1.62], [8.46, 12.21, 12.93], [14.36, 8.87, 7.26], [8.65, 7.2, 6.01], [5.71, 0.84, 3.62], [12.4, 7.15, 0.44], [2.62, 13.64, 3.72], [13.99, 14.57, 0.07], [14.32, 13.05, 6.82], [1.16, 1.07, 12.03]], "Sb": [[6.33, 11.06, 3.37], [5.88, 13.55, 10.37], [1.1, 6.42, 1.61], [0.96, 3.86, 4.93], [4.61, 4.03, 14.6], [1.67, 10.24, 9.47], [4.99, 8.39, 7.05], [1.21, 9.34, 5.19], [2.0, 4.58, 11.19], [5.11, 7.96, 14.46], [9.62, 12.63, 9.3], [11.83, 11.75, 2.42], [13.46, 10.24, 13.93], [11.07, 4.98, 11.48], [9.11, 3.66, 14.02], [10.79, 2.68, 9.61], [8.82, 11.7, 4.87], [7.22, 3.39, 6.34], [4.16, 0.68, 7.13], [8.42, 8.38, 9.84]], "Se": [[12.77, 7.86, 13.06], [13.39, 3.01, 4.33], [7.73, 2.98, 11.93], [12.38, 7.7, 6.44], [10.74, 1.78, 13.44], [11.53, 6.98, 9.91], [0.39, 12.65, 0.8], [7.9, 4.66, 4.1], [13.15, 4.93, 0.75], [6.47, 11.75, 8.56], [4.87, 13.86, 5.17], [3.24, 0.48, 1.96], [10.75, 2.41, 2.31], [14.59, 1.65, 1.22], [10.1, 13.44, 3.41], [1.6, 3.03, 13.3], [7.12, 9.94, 1.14], [8.06, 1.08, 4.87], [14.27, 4.78, 8.15], [13.47, 4.2, 11.98], [11.81, 13.72, 0.41], [10.2, 9.7, 3.86], [0.69, 7.82, 9.05], [8.57, 14.11, 11.17], [10.5, 10.72, 0.22]], "Te": [[13.77, 14.64, 12.35], [6.64, 0.78, 8.41], [6.19, 5.87, 1.2], [9.96, 10.52, 11.28], [6.59, 8.1, 4.37], [7.17, 2.22, 0.87], [2.8, 10.98, 6.85], [3.22, 8.25, 2.33], [2.87, 6.84, 6.16], [1.28, 9.91, 12.88], [7.05, 6.91, 12.45], [11.98, 14.27, 9.32], [4.5, 3.04, 5.59], [2.93, 6.21, 13.58], [13.59, 10.98, 8.57], [10.52, 4.05, 7.22], [11.81, 14.11, 6.58], [14.2, 11.66, 4.53], [9.9, 6.79, 1.12], [13.78, 9.04, 1.68], [14.49, 6.53, 4.06], [1.16, 0.73, 5.05], [3.84, 11.51, 0.71], [1.03, 1.92, 9.56], [4.12, 8.44, 9.95], [2.39, 4.02, 2.5], [2.9, 13.34, 9.89], [4.52, 3.85, 10.25], [6.99, 13.66, 1.98], [6.84, 6.19, 7.84], [5.96, 11.14, 12.41], [9.06, 9.53, 7.36], [5.02, 0.21, 13.29]]}}, "density": {"method": "The volume that VASP's r²SCAN+rVV10 gave after the learned potential's quench.", "known_error": "It was about 4% under the measured density in 32 chalcogenide glasses and films.", "g_per_cm3": 5.19}, "thermal_conductivity": {"method": "Calculated by the harmonic theory of Allen and Feldman, in r²SCAN+rVV10 without spin, by our plane-wave PAW DFT code. That relaxed the cell's atoms again at its volume, to 0.003 eV/Å, and found its force constants by perturbation theory, at 300 eV and Γ. They were interpolated to 4×4×4 wavevectors, with the long-ranged forces of the Born charges. A mode's diffusivity sums its couplings to the others by the heat flux, and we gave that sum's delta function a Gaussian's standard deviation of 0.32 meV, which is four spacings of the lower half of the modes. The modes have Bose–Einstein statistics, and the structure is frozen at every temperature. Anharmonicity, the long free paths of sound waves, any electrons' heat and a film's interfaces are left out.", "known_error": "It usually reads low, and it failed its check on changes. For about 35 chalcogenide glasses and films at room temperature, it gave a median of about 0.75 of the measured value, and 0.6 to 1.15 for eight in ten. Most bulk selenides read about 0.7, as did Ge₂Sb₂Te₅, the best-measured film, while one laboratory's films and two Te-rich glasses mostly read high. It followed the changes among bulk Ge–Ga–Se glasses, but among like tellurides it did worse than assuming none. Other temperatures are unchecked, and many such glasses soften or crystallise below 600 K.", "at_300_k_w_per_m_k": 0.133, "along_x_y_and_z_at_300_k_w_per_m_k": [0.145, 0.136, 0.119], "by_temperature_w_per_m_k": {"100 K": 0.124, "150 K": 0.129, "200 K": 0.132, "250 K": 0.133, "300 K": 0.133, "400 K": 0.134, "500 K": 0.134, "600 K": 0.134}}, "dielectric_response": {"method": "Perturbation theory in r²SCAN+rVV10 by our DFT code, on one shifted k-point, with the ions' part from the harmonic modes at Γ. One soft mode can dominate that part in a cell.", "known_error": "These weren't checked against measurements, and defect levels in a quenched cell's gap can inflate them. In 99 chalcogenide cells the electronic constant was a median 6% above that of a method in VASP, and the static one 9%. In this cell, the program warned that the k-points may be too few for this response.", "electronic_dielectric_constant": 12.7, "static_dielectric_constant": 34.1, "mean_born_charges_e": {"Ge": 2.11, "Sb": 3.19, "Se": -1.95, "Te": -1.87}}, "run_times": ["r²SCAN+rVV10 relaxation, perturbation theory with a field and Allen–Feldman sums in our DFT code (100 atoms): 2,773 s on 16 vCPUs (AMD EPYC)."]}